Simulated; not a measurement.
{"formula": "ZrCo4Ge6", "space_group": "I-42m", "property": "plasma frequency and Fermi velocity", "method": {"name": "r²SCAN", "program": "The DFT code and BoltzTraP2 26.3.1", "known_error": "In our tests on 28 metals, its plasma frequencies missed the measured ones by 13% in the median and were mostly too high, most of all in the magnets Fe and FeSn, at 1.7 and 2.6 times the measured."}, "notes": ["BoltzTraP2 interpolated the bands from 288 irreducible k-points. The sums over the Fermi surface are at 300 K, without spin–orbit coupling. The plasma frequency is Drude's, unscreened. All electrons are taken to have one mean free path λ, which isn't calculated. Correlations that make electrons heavier are left out.", "These are the figures of the magnetic order that is given, and can change much with that order.", "The remaining notes are on the crystal's structure and ground state.", "r²SCAN puts the magnetic metals Cr, Fe and Co too low in energy beside many of their compounds, so one that has been made can seem unstable, most of all where that element is among its competing phases."], "caution": "The crystal's structure or ground state is in some doubt; see the notes after the results.", "structure": {"cell": {"a": 6.156, "c": 8.518}, "sites": [["Zr", "2a", 0, 0, 0], ["Co", "8i", 0.184, 0.184, 0.4216], ["Ge", "4c", 0, 0.5, 0], ["Ge", "8i", 0.1655, 0.1655, 0.7037]], "relaxed_in": "r²SCAN", "starting_structure": "a calculated one from the Alexandria database"}, "values": {"plasma_frequency_eV": 2.82, "rms_fermi_velocity_1e5_m_per_s": 3.19, "resistivity_times_mean_free_path_1e-16_ohm_m2": 21.1, "lowest_plasma_frequency_eV": 2.29, "highest_plasma_frequency_eV": 3.05, "resistivity_times_mean_free_path_along_best_axis_1e-16_ohm_m2": 18.5, "resistivity_times_mean_free_path_along_worst_axis_1e-16_ohm_m2": 29.5, "spin_polarisation_of_current_percent": 19}, "ground_state": {"method": "r²SCAN", "program": "dft", "energy_above_hull_meV_per_atom": 66, "magnetic_order": "ferromagnetic", "kind_of_order_is_decided_in_this_method": false}, "notes_on_the_results": {"notes": ["The plasma frequency is 3.05 eV in the ab plane and 2.29 along c, with a root mean square of 2.82.", "The resistivity times λ is 18.5 × 10⁻¹⁶ Ω m² in the ab plane and 29.5 along c, with a harmonic mean of 21.1.", "The mean plasma frequency is 2.17 eV for the majority spin and 1.80 eV for the minority spin, which add in squares. In these sums the two spins have 0.26 and 0.18 states per eV and atom, with root-mean-square velocities of 3.19 and 3.20 × 10⁵ m/s. With one relaxation time, the current's spin polarisation is 19%, in favour of the majority spin.", "The remaining notes are on the crystal's structure and ground state.", "The magnetic order is undecided, since the lowest states are too close to rank with confidence. DFT often gives a metal weak moments that the real one lacks, so this one's may not be real."]}, "run_times": {"this_property": ["r²SCAN single point with band energies, 5 runs (11 atoms, 8×8×8 k-mesh, spin-polarised): from 27 s (bands at 59 k-points) to 63 s (bands at 320 k-points) on 16 vCPUs (AMD EPYC), summing to 3.9 min.", "BoltzTraP2, band interpolation and Boltzmann transport, 3 runs (11 atoms): from 6 s (11 bands, 59 irreducible k-points) to 8 s (10 bands, 288 irreducible k-points) on 4 vCPUs (AMD EPYC), summing to 20 s.", "Together these used 64 vCPU-minutes."]}}